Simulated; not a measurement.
{"formula": "Rh5Zn4In", "space_group": "P4/mmm", "property": "orbital make-up of the electronic states", "method": {"name": "r²SCAN, with Löwdin's projections of the states", "program": "our DFT code", "known_error": "In our tests on 61 crystals, our DFT code and VASP agreed within 0.05 eV on a centre and 1 point on a share nine times in ten, but another choice of orbitals often changes a share by 10 to 60% of itself, and typically moves a centre by 0.1 eV, or by 0.3 for an early metal's d and 0.7 for a metal's p."}, "notes": ["Our DFT code projects the states on free atoms' orbitals, made orthogonal by Löwdin's method, and our own script averages over energy, so counts and shares are approximate.", "A shell's centre is the mean energy of the middle 80% of its filled states, over all its element's atoms, and its marks are the means around their 10% and 90% points. Its count includes its share of the bonds, so a formally empty shell has one too.", "In our tests against measurement (in arXiv:1505.05245 and arXiv:2007.11150), r²SCAN put the d states of Zn and Cd 1.6 to 3.2 eV too high.", "Energies are from the Fermi level, and states are counted down to −12 eV, or −17 for Zn 3d, In 5s and In 5p. A shell may have gaps between its marks, so its centre is a mean and needn't be a level. Weight in a distant band can pull a mark far out, and the centre too.", "Densities of states are of both spins, and are converged to about 5%, except beside narrow peaks and in dips. Those at the Fermi level are averaged over about 0.1 eV, so beside a steep edge they take in its tail.", "The rest of the states lies in shells that aren't named, such as most elements' outer s, or in no orbital, as between the atoms. Most metals' empty p shells aren't projected on, so their neighbours' counts and shares take in part of that weight.", "These states are calculated without spin–orbit coupling, which would split In 5p."], "values": {"filled_shells": {"Rh 4d": {"electrons_per_atom": 8.7, "centre_eV": -1.98, "lower_mark_eV": -4.5, "upper_mark_eV": -0.5}, "Zn 3d": {"electrons_per_atom": 10.0, "centre_eV": -6.71, "lower_mark_eV": -7.1, "upper_mark_eV": -5.8}, "In 5s": {"electrons_per_atom": 1.0, "centre_eV": -6.69, "lower_mark_eV": -9.2, "upper_mark_eV": -3.3}, "In 5p": {"electrons_per_atom": 2.1, "centre_eV": -4.0, "lower_mark_eV": -7.6, "upper_mark_eV": -1.1}}, "states_at_the_fermi_level_per_eV_per_atom": 0.41, "mean_states_per_eV_per_atom_in_ranges_from_the_fermi_level": {"−1.5 to 0 eV": 1.27, "−0.3 to 0 eV": 0.65, "0 to 0.3 eV": 0.35, "0 to 1.5 eV": 0.27}, "shares_at_the_fermi_level_percent": {"Rh 4d": 76, "In 5p": 4, "Zn 3d": 2, "In 5s": 1, "the rest": 18}, "states_at_the_fermi_level_per_eV_per_atom_of_its_element": {"Rh 4d": 0.61, "Zn 3d": 0.02, "In 5s": 0.022, "In 5p": 0.15}}, "structure": {"cell": {"a": 3.036, "c": 15.096}, "sites": [["Rh", "1a", 0, 0, 0], ["Rh", "2g", 0, 0, 0.1937], ["Rh", "2g", 0, 0, 0.3883], ["Zn", "2h", 0.5, 0.5, 0.0966], ["Zn", "2h", 0.5, 0.5, 0.2893], ["In", "1d", 0.5, 0.5, 0.5]], "relaxed_in": "r²SCAN", "starting_structure": "a calculated one from the Alexandria database"}, "ground_state": {"method": "r²SCAN", "program": "our DFT code", "energy_above_hull_meV_per_atom": 6, "magnetic_order": "none"}, "notes_on_the_results": {"notes": ["Within 1.5 eV of the Fermi level the density of states, per eV and atom and averaged over about 0.1 eV, is highest (1.70) at −0.55 eV. It stays above half of that from −1.98 to −0.23 eV, which reaches beyond those 1.5 eV. Within 1.5 eV of the Fermi level it is lowest (0.18) at +0.80 eV."]}, "run_times": {"this_property": ["Our DFT code, r²SCAN single point with density of states (10 atoms, 432 k-points, 2,420-point k-mesh for the density of states): 18 s on 16 vCPUs (AMD EPYC)."]}}